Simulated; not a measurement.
{"formula": "Bi5V2O12", "space_group": "C2", "property": "phonon spectrum", "method": {"name": "harmonic phonons by finite displacements in r²SCAN+U", "program": "Our DFT code for the forces and phonopy 4.13 for the dynamical matrices, with our own scripts for the force constants, their interpolation and the sums", "known_error": "In our tests of r²SCAN, 11 of 136 crystals with a measured structure had an imaginary mode, and in 7 crystals whose lowest mode was at 20i to 73i cm⁻¹, VASP's lay within 9 cm⁻¹ of it. Those tests had phonopy's usual interpolation, and not this one, which hasn't been tested against measurement. It's least sure for the softest sound waves, which it can make too stiff or too soft, above all in layers, chains or molecules."}, "notes": ["The force constants are from frozen waves at 6 distinct wavevectors, on a superlattice that is at least 12 Å across.", "The LO–TO splitting is from Born charges and ε∞ found by perturbation theory in our DFT code with PBEsol+U, on the crystal as relaxed in PBEsol+U, with a U of 2.4 eV on V, so the longitudinal modes and the highest frequency are less sure than the rest.", "The optical frequencies at Γ are without the shift of the longitudinal modes.", "The zone's boundary is listed only where a wave doubles the cell.", "A negative frequency is an imaginary one.", "Wavevectors q are in the reciprocal axes of the conventional cell.", "The vibrations are calculated without spin–orbit coupling, which can shift them with such heavy atoms.", "The remaining notes are on the crystal's structure and ground state.", "r²SCAN+U can choose the wrong magnetic order, or give one to a crystal that really has none.", "A U can give moments to a compound with one d electron that really has none, as it does the metal SrVO₃, and VO₂, whose ions really pair.", "With a U, an order of the d orbitals can distort a crystal far more than it really does."], "caution": "Some of these results are doubtful; see the notes after them.", "values": {"has_imaginary_modes": true, "most_imaginary_frequency_cm-1": -65, "most_imaginary_at": "q = (1/2, 1/2, 1/2)", "highest_frequency_cm-1": 744, "optical_frequencies_at_gamma_cm-1": [-52, -48, 26, 35, 49, 72, 75, 86, 95, 100, 105, 111, 122, 128, 130, 141, 148, 154, 155, 178, 192, 210, 220, 240, 242, 255, 273, 278, 287, 291, 298, 301, 310, 319, 328, 332, 362, 372, 374, 381, 385, 421, 424, 448, 450, 482, 494, 519, 521, 555, 600, 626, 671, 735], "highest_longitudinal_frequency_at_gamma_cm-1": 742, "frequencies_at_zone_boundary_cm-1": {"q = (1/2, 1/2, 1/2)": [-65, 30, 43, 53, 55, 57, 65, 70, 74, 80, 83, 98, 106, 108, 124, 130, 135, 138, 156, 165, 172, 182, 201, 222, 228, 232, 236, 252, 255, 259, 269, 276, 280, 293, 306, 313, 336, 348, 351, 367, 371, 392, 395, 412, 424, 427, 441, 459, 489, 502, 517, 556, 563, 595, 671, 699, 710], "q = (1, 0, 0)": [-54, -49, 25, 41, 47, 55, 59, 62, 72, 77, 79, 99, 99, 109, 115, 120, 140, 143, 148, 154, 156, 156, 173, 184, 201, 242, 242, 254, 260, 273, 275, 284, 287, 301, 309, 314, 322, 349, 362, 364, 375, 382, 388, 389, 421, 438, 456, 467, 482, 494, 511, 527, 604, 623, 677, 698, 735], "q = (0, 0, 1/2)": [-45, -23, 40, 46, 46, 53, 56, 66, 72, 74, 85, 96, 101, 106, 118, 122, 130, 132, 143, 150, 151, 172, 196, 204, 213, 228, 251, 259, 263, 271, 279, 282, 292, 306, 309, 325, 325, 334, 340, 364, 367, 378, 388, 404, 417, 441, 449, 456, 476, 496, 523, 529, 558, 579, 667, 707, 744], "q = (1/2, 1/2, 0)": [-34, -18, 37, 44, 46, 54, 58, 65, 71, 77, 80, 92, 103, 107, 110, 119, 136, 140, 143, 150, 161, 180, 188, 200, 214, 224, 245, 252, 258, 262, 266, 286, 299, 302, 310, 314, 325, 341, 355, 370, 375, 384, 388, 410, 428, 434, 456, 463, 492, 504, 518, 565, 589, 607, 616, 672, 739], "q = (1, 0, 1/2)": [-33, 22, 25, 55, 57, 59, 59, 65, 78, 86, 99, 101, 108, 112, 115, 128, 129, 136, 144, 152, 154, 160, 198, 207, 208, 243, 254, 255, 262, 266, 275, 283, 288, 294, 301, 307, 312, 343, 368, 371, 372, 380, 386, 390, 417, 438, 448, 474, 480, 481, 517, 532, 572, 658, 668, 706, 727]}, "dispersion_cm-1": {"(ζ, 0, 0)": {"ζ = 0": [-50, -48, 0, 0, 0, 26, 35, 49, 73, 75, 86, 95, 101, 111, 113, 126, 128, 130, 148, 151, 154, 168, 178, 210, 217, 240, 241, 254, 271, 273, 285, 287, 291, 298, 301, 313, 322, 328, 336, 362, 372, 381, 383, 407, 424, 431, 448, 461, 482, 494, 519, 553, 600, 623, 671, 681, 735], "ζ = 1/2*": [-42, -38, 15, 33, 36, 44, 53, 61, 72, 80, 84, 88, 98, 112, 115, 118, 132, 140, 147, 147, 156, 168, 180, 203, 213, 226, 255, 258, 262, 272, 279, 286, 293, 300, 302, 311, 312, 340, 348, 364, 377, 380, 382, 401, 420, 439, 448, 463, 488, 491, 509, 544, 603, 624, 675, 688, 735], "ζ = 1": [-54, -49, 25, 41, 47, 55, 59, 62, 72, 77, 79, 99, 99, 109, 115, 120, 140, 143, 148, 154, 156, 156, 173, 184, 201, 242, 242, 254, 260, 273, 275, 284, 287, 301, 309, 314, 322, 349, 362, 364, 375, 382, 388, 389, 421, 438, 456, 467, 482, 494, 511, 527, 604, 623, 677, 698, 735]}, "(0, ζ, 0)": {"ζ = 0": [-52, -48, 0, 0, 0, 27, 35, 49, 73, 75, 86, 100, 101, 105, 113, 122, 128, 131, 141, 148, 154, 155, 187, 192, 220, 239, 242, 255, 264, 278, 287, 291, 298, 301, 310, 319, 328, 332, 360, 362, 374, 380, 385, 410, 421, 447, 450, 477, 494, 498, 520, 521, 555, 610, 626, 673, 742], "ζ = 1/2*": [-28, -18, 37, 47, 53, 57, 58, 68, 73, 78, 84, 88, 107, 107, 117, 123, 133, 142, 150, 159, 166, 179, 186, 207, 207, 230, 244, 250, 253, 265, 269, 281, 293, 302, 308, 316, 326, 352, 353, 371, 375, 379, 389, 411, 425, 440, 453, 467, 505, 509, 516, 521, 606, 608, 614, 672, 739], "ζ = 1": [-54, -49, 25, 41, 47, 55, 59, 62, 72, 77, 79, 99, 99, 109, 115, 120, 140, 143, 148, 154, 156, 156, 173, 184, 201, 242, 242, 254, 260, 273, 275, 284, 287, 301, 309, 314, 322, 349, 362, 364, 375, 382, 388, 389, 421, 438, 456, 467, 482, 494, 511, 527, 604, 623, 677, 698, 735]}, "(0, 0, ζ)": {"ζ = 0": [-52, -45, 0, 0, 0, 26, 35, 49, 75, 79, 86, 95, 100, 106, 111, 127, 130, 141, 148, 149, 154, 178, 182, 196, 210, 240, 241, 245, 273, 277, 286, 287, 291, 301, 310, 319, 321, 328, 332, 362, 372, 381, 384, 420, 422, 424, 448, 451, 482, 494, 519, 522, 555, 600, 671, 695, 735], "ζ = 1/4*": [-39, -38, 23, 28, 41, 51, 53, 60, 69, 75, 83, 87, 96, 112, 120, 129, 131, 136, 140, 150, 152, 179, 192, 198, 210, 228, 246, 262, 266, 274, 282, 284, 291, 296, 316, 317, 327, 329, 334, 364, 371, 378, 385, 414, 419, 435, 447, 455, 480, 495, 519, 526, 556, 590, 669, 701, 739], "ζ = 1/2": [-45, -23, 40, 46, 46, 53, 56, 66, 72, 74, 85, 96, 101, 106, 118, 122, 130, 132, 143, 150, 151, 172, 196, 204, 213, 228, 251, 259, 263, 271, 279, 282, 292, 306, 309, 325, 325, 334, 340, 364, 367, 378, 388, 404, 417, 441, 449, 456, 476, 496, 523, 529, 558, 579, 667, 707, 744]}}, "density_of_states": {"bin_width_cm-1": 40, "percent_of_modes": [3, 13, 8, 11, 5, 5, 9, 9, 5, 8, 4, 4, 5, 2, 2, 1, 3, 1, 2], "percent_imaginary": 1.8}, "mean_frequency_cm-1": null, "zero_point_energy_meV_per_atom": null, "vibrational_entropy_J_per_K_mol_atoms": null, "isochoric_heat_capacity_J_per_K_mol_atoms": null}, "structure": {"cell": {"a": 12.527, "b": 6.048, "c": 7.433, "beta": 107.02}, "sites": [["Bi", "2a", 0, 0, 0], ["Bi", "4c", 0.1853, 0.4959, 0.8571], ["Bi", "4c", 0.1881, 0.4968, 0.33], ["V", "2b", 0, 0.2025, 0.5], ["V", "2b", 0, 0.7362, 0.5], ["O", "4c", 0.0006, 0.0115, 0.6774], ["O", "4c", 0.0015, 0.4975, 0.3229], ["O", "4c", 0.1473, 0.259, 0.0756], ["O", "4c", 0.1497, 0.2609, 0.574], ["O", "4c", 0.1513, 0.7445, 0.0753], ["O", "4c", 0.1517, 0.7477, 0.5772]], "relaxed_in": "r²SCAN+U (U = 1 eV on V)", "starting_structure": "a calculated one from the Alexandria database"}, "ground_state": {"method": "r²SCAN+U", "program": "our DFT code", "energy_above_hull_meV_per_atom": 79, "magnetic_order": "antiferromagnetic"}, "notes_on_the_results": {"notes": ["For the interpolation, each force constant, apart from the dipoles' part, which is summed by Ewald's method, is shared among its pair's periodic images, with weights that fall as the seventh power of their distance, and the shares are then adjusted to meet Born and Huang's conditions of rotational invariance and zero stress. That leaves the modes at the superlattice's own wavevectors as they were calculated.", "There are imaginary modes at 6 of the 6 wavevectors that were calculated. The lowest calculated mode is 65i cm⁻¹ at q = (1/2, 1/2, 1/2). It has 53% of its kinetic energy on O and 46% on Bi. O moves furthest. So the crystal would distort at 0 K, unless zero-point motion prevents it. Heat can make such a structure stable, which harmonic phonons can't show.", "The sums over the modes don't count as values, since they need every mode to be real. With every imaginary mode, which is 1.8% of all, taken as a real one of the same size, the sums over the zone give a mean frequency of 276 cm⁻¹, a zero-point energy of 51.3 meV per atom, and at 298 K an entropy of 27.5 and a heat capacity of 20.8 J/(K·mol of atoms).", "The forces are those of its calculated antiferromagnetic order at 0 K.", "Its d or f orbitals are ordered, and how its modes split depends on which of their states the search found.", "The dispersion's lines are in the reciprocal axes of the conventional cell, and run from Γ up to the wave that doubles the primitive cell. A point with * is interpolated, which is least sure for the lowest branches, and can make a real mode imaginary, or an imaginary one real. At ζ = 0 the longitudinal modes have their shift for that direction.", "The remaining notes are on the crystal's structure and ground state.", "The crystal's relaxation began in space group C2/m with 19 atoms in the primitive cell, and didn't keep that symmetry."]}, "run_times": {"this_property": ["Our DFT code, r²SCAN+U single point, 265 runs (spin-polarised): from 87 s (38 atoms, 60 k-points) to 8.3 min (76 atoms, 30 k-points) on 16 vCPUs (AMD EPYC), summing to 22 h.", "Our DFT code, PBEsol+U single point, 3 runs (38 atoms, spin-polarised): from 17 s (24 k-points) to 29 s (81 k-points) on 16 vCPUs (AMD EPYC), summing to 72 s.", "Our DFT code, PBEsol+U search for the lowest filling of the orbitals (38 atoms, 9 k-points, spin-polarised, light settings): 2.2 min on 4 vCPUs (AMD EPYC).", "Our DFT code, PBEsol+U relaxation (38 atoms, 24 k-points, spin-polarised, 8 steps): 38 s on 16 vCPUs (AMD EPYC).", "Our DFT code, PBEsol+U single point with band energies, 2 runs (38 atoms, 81 k-points, spin-polarised): 79 s (bands at 44 k-points) and 1.8 min (bands at 62 k-points) on 16 vCPUs (AMD EPYC).", "Our DFT code, PBEsol+U DFPT permittivity and Born charges with their ground state (38 atoms, 48 k-points, 288-point k-mesh for the field's response in a reduced basis, spin-polarised): 35 min on 32 vCPUs (Intel Xeon).", "phonopy, phonon spectrum and thermal properties from given force constants (19 atoms): 7 s on 4 vCPUs (AMD EPYC).", "phonopy, phonon spectrum and thermal properties from given force constants (19 atoms): 85 s on 1 vCPU (Intel Xeon).", "phonopy, phonon density of states from given force constants (19 atoms): 32 s on 1 vCPU (Intel Xeon).", "phonopy, phonon dispersion from given force constants (19 atoms): 1 s on 1 vCPU (Intel Xeon).", "Together these used 364 vCPU-hours."]}}